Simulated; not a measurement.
{"formula": "La3Ga2Si2", "space_group": "C2/m", "property": "optical response and colour of a metal", "method": {"name": "r²SCAN", "program": "dft", "known_error": "In our tests on 21 metals, its reflectance near 633 nm missed the measured one by 4 percentage points in the median, but by 19 to 28 in copper, TiN and AuAl₂, and in an earlier test by 38 in VN."}, "notes": ["The spectrum is that of independent particles, without local fields or spin–orbit coupling. The free electrons' damping isn't calculated, but taken as 0.1 eV. The transitions between bands are smeared by 0.1 eV, and their lifetimes, which would smooth peaks and dips, are left out.", "A reflectance is a flat surface's at normal incidence, and the colour is that of its mirror reflection in daylight. They and ε are means over polarisations. The film is free-standing and has that mean ε, and the sunlight is AM1.5G. The sphere is far smaller than the wavelength, and a value for a range is a mean over photon energy. The dip is the lowest clear local minimum from 390 to 750 nm, and its place is only rough.", "r²SCAN misplaces the f levels of La, so the transitions from or to them are unreliable.", "The lowest plasmon is taken as the first energy at which ε₁ rises through zero with an ε₂ under 2, or under 5 if that zero is sharp. The strongest peak of energy loss can lie far higher. Over 8 eV ε₁ often grazes zero, so the plasmon can be many eV wide, and another zero could have counted. Its energy hasn't been tested against measurement."], "values": {"unscreened_plasma_energy_of_free_electrons_eV": 2.38, "least_unscreened_plasma_energy_over_polarisations_eV": 2.08, "polarisation_of_plasmon_and_onset": "in the direction in which the crystal conducts best", "lowest_plasmon_eV": 13.11, "interband_onset_eV": null, "reflectance_percent": {"450 nm": 49, "550 nm": 49, "633 nm": 50, "650 nm": 51}, "permittivity_at_633_nm": {"ε1": 4.4, "ε2": 19}, "dip_in_reflectance": {"wavelength_nm": 420, "reflectance_percent": 48}, "interband_ε2": {"0.5 eV": 34, "0.75 eV": 40, "1 eV": 31, "1.25 eV": 22, "1.5 eV": 22, "2 eV": 19, "3 eV": 16, "5 eV": 9.4}, "colour_CIELAB": {"L*": 76, "a*": 0, "b*": 0, "C*": 0}, "sunlight_absorbed_by_an_opaque_piece_percent": 48, "daylight_through_a_10_nm_film_percent": 24, "width_of_hyperbolic_range_eV": 0.0, "absorption_of_a_small_sphere_in_water_um2_per_um3": {"400 to 700 nm": 13, "700 to 1350 nm": 5.1}, "mean_interband_ε2_from_800_to_2500_nm": 30}, "structure": {"cell": {"a": 11.351, "b": 4.523, "c": 7.26, "beta": 111.38}, "sites": [["La", "2a", 0, 0, 0], ["La", "4i", 0.1748, 0, 0.602], ["Ga", "4i", 0.2896, 0, 0.0896], ["Si", "4i", 0.4893, 0, 0.6675]], "relaxed_in": "r²SCAN", "starting_structure": "a calculated one from the Alexandria database"}, "ground_state": {"method": "r²SCAN", "program": "dft", "energy_above_hull_meV_per_atom": 48, "magnetic_order": "none"}, "notes_on_the_results": {"notes": ["The free electrons' plasma energy is 2.38 eV (2.6 at 10° from c, 2.4 along b and 2.1 at 32° from a). The plasmon is given for light polarised in the direction in which the crystal conducts best. That polarisation's ε₁ first rises through zero at 0.41 eV, but with an ε₂ of 57 that is too damped to count as a plasmon. The lowest zero that is sharp, or has little loss, is the plasmon at 13.11 eV.", "Up to 8 eV, the mean ε₂ of the transitions between bands has a local peak of 40 at 0.7 eV. For light polarised in the direction in which the crystal conducts best, the ε₂ of the transitions between bands is already over 1 at 0.3 eV, the lowest energy that is looked at, so no onset is given. A clear window, in which it stays under 1 just above the plasmon, is looked for only where the plasmon lies under 5 eV.", "At 633 nm, depending on the polarisation, the reflectance runs from 47 to 53%, a contrast of 5 points by the unrounded values.", "The absorption of a small sphere of it in water has no strong, clear peak between 0.5 and 5 eV, but rises to 57 μm² per μm³ by 5 eV. The sphere's plasmon needs ε₁ near −3.5 and a small ε₂.", "From 2.35 eV to 3.06 eV, ε₁ is negative for one polarisation and positive for another, and that is the widest of several such stretches. But to count as hyperbolic it has to be larger in size than ε₂ in both, and no such range is 0.05 eV wide. Within that stretch it comes nearest at 2.68 eV, where ε is −3.4 + 16i at 48° from c and 3.5 + 15i at 27° from a."]}, "run_times": {"this_property": ["r²SCAN single point with independent-particle optics (7 atoms, 392 k-points, 196-point k-mesh for the optics, 119 bands, k·p interpolation between the k-points): 99 s on 4 vCPUs (AMD EPYC)."]}}